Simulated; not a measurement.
{"property": "adsorption energy", "adsorbate": "SiHCl3", "adsorbate_name": "trichlorosilane", "adsorbate_formula": "HCl3Si", "surface": "bare Mo(110)", "series": ["Adsorption of the chlorosilanes on bare Mo(110), changing the number of Cl", "Adsorption of SiHCl3 on the close-packed faces of bare metals, changing the metal", "Adsorption of SiHCl3 on the metals, nitrides and oxides that meet in selective deposition, changing the surface"], "definition": "The energy of the slab with one adsorbate, less those of the relaxed clean slab and the free adsorbate, so that a negative one means binding. It has no zero-point, thermal or spin–orbit term.", "method": "Plane-wave PAW DFT, with a dipole correction and Gaussian smearing of 0.2 eV, extrapolated to none. r²SCAN+rVV10 relaxed the slabs at a cutoff of 570 eV with a Γ-centred 3×3 mesh. rev-vdW-DF2 and vdW-DF2 each relaxed the lowest structure and its references again, with no search of its own (so a looser form may be lower in it) and with the slab scaled to its own lattice, at 510 eV (570 for vdW-DF2). The free adsorbate is in a box, at Γ with 0.01 eV of smearing. The DFT code's cutoffs are the middle of a smooth edge, and its single points have its search for lower electronic states. The slab's runs have no spin.", "slab": "The slab was cut from the bulk crystal, with 4 atomic layers. The lowest 2 are held at the bulk's places. Its cell has 64 Mo, and one adsorbate on one side, which is 0.89 per nm².", "search": "The learned potential PET-MAD with D3 and another learned potential proposed poses from 208 starts and 48 further moves. DFT took a few steps in 14 trials, and went on to relax 5. The search was for the whole molecule, and didn't look for its reactions, whose products may lie much lower. Starts were put in contact, so a barrier may lie between the gas and a structure here.", "known_errors": "Against 16 measured energies of NH₃ and small organic molecules on Cu, Ag, Au and Pt, r²SCAN+rVV10 failed our check. It missed them by 0.22 eV on average (31% of their mean), always binding too strongly, and changes between like cases by 0.22 eV (42%). The other methods' errors in the energies were 11% in rev-vdW-DF2, 34% in vdW-DF2 and 55% in RPBE (4 cases). None of those adsorbates had Cl or Si. Against the RPA on its own structures, on Cu, Ru, Mo and TiN, r²SCAN+rVV10 bound molecules more strongly by 0.42 eV on average (44%, in 38 cases), and atoms and radicals by 0.45 eV (12%, in 17). rev-vdW-DF2 did so by 21% and 13%. In 70 random cases, two searches that were at least as thorough as this one differed by over 0.05 eV in five (by up to 1.2 eV, or about 50%), and in a sixth only one of them found a minimum with the molecule whole. So a lower structure is missed in a few per cent or more. In 25 cases, 1.3 to 2 times the area moved the energy by 0.02 eV on average (1%), and 0.19 at most. On ten metallic faces two more held layers moved CO's and O's energies by 0.06 eV on average (2%), and by 0.13 at most.", "adsorption_energy_eV": {"r²SCAN+rVV10": -0.75, "rev-vdW-DF2": -0.62, "vdW-DF2": -0.37}, "agreement": "The 3 functionals agree on the sign. They span 0.38 eV, or 51% of r²SCAN+rVV10's value.", "lower_product_from_another_start": {"about": "So in r²SCAN+rVV10 the whole adsorbate is at best metastable. The barrier to this wasn't calculated and may be high, and other products may lie lower.", "binding": "It is split into SiH (bonded to the surface's Mo) and 3 × Cl (bonded to the surface's Mo). Within the adsorbate 3 Si–Cl bonds opened.", "energy_from_the_same_zero_eV": {"r²SCAN+rVV10": -5.76, "rev-vdW-DF2": -5.32, "vdW-DF2": -4.05}}, "log10_of_the_desorption_rate_per_s": {"about": "Only an estimate, which takes the binding energy for the barrier. Its prefactor of 1e16 per second is assumed, and could be off by two or three powers of ten. Each 0.1 eV of error in the energy is about another, and r²SCAN+rVV10 mostly binds too strongly, so the true rate is probably higher, and may lie outside the range. A reaction may come first.", "150 °C": {"r²SCAN+rVV10": 7, "range_over_the_functionals": [7, 12]}, "300 °C": {"r²SCAN+rVV10": 9, "range_over_the_functionals": [9, 13]}}, "in_r²SCAN+rVV10": {"geometry": {"about": "A bond here is a distance within 0.4 Å of the sum of two covalent radii, or 0.3 Å with H.", "binding": "3 of its Cl are each bonded to 1 Mo of the surface.", "bonds_to_the_surface": {"adsorbate Cl (which had bonds to 1 Si) to surface Mo": {"ang": [2.77, 2.77, 2.84], "bond_index_ICOBI": [0.16, 0.16, 0.14]}}, "height_of_its_lowest_Cl_over_the_outermost_Mo_ang": 2.82, "its_most_changed_bonds_free_and_adsorbed_ang": {"Si–Cl": [[2.03, 2.048], [2.03, 2.048], [2.03, 2.042]], "Si–H": [[1.466, 1.469]]}, "largest_move_in_the_slab_but_for_H_ang": {"Mo": 0.06}, "shortest_distance_to_its_periodic_images_ang": 7.58}, "parts_of_the_energy_eV": {"straining_the_slab": 0.07, "straining_the_adsorbate": 0.01, "joining_the_two_in_those_shapes": -0.83}, "rVV10's_term_within_the_whole_eV": -0.51, "bader_charges_e": {"net_on_the_adsorbate's_atoms": -0.14, "at_its_closest_bonds_before_and_after": {"adsorbate Cl (which had bonds to 1 Si)": [-0.77, -0.8], "surface Mo": [-0.07, 0.04]}}, "dipole_of_the_free_adsorbate_debye": 0.76, "work_function_clean_and_covered_eV": [4.74, 3.65], "d_band_centre_of_the_clean_site_from_the_fermi_level_eV": {"Mo": -0.22}, "vibrations": {"about": "Harmonic and unscaled. The slab is fixed but for atoms bonded to the adsorbate (unless 6.5 or more times as heavy as their partner), so some modes are partly the slab's. The zero-point change is with all of it fixed. The adsorbed list has only modes with over 12% of their kinetic energy on the adsorbate. Modes against the surface are rough, and those under 100 cm⁻¹ aren't listed.", "free_per_cm": [2303, 805, 803, 595, 593, 489, 250, 173, 173], "adsorbed_per_cm": [2281, 749, 740, 550, 549, 444, 213, 172, 166, 161], "change_of_zero_point_energy_on_adsorption_eV": 0.01}, "structure": {"about": "In Å, from the slab's nearest atom, with z along the outward normal.", "cell_ang": [[10.891, 0.0, 0.0], [-3.63, 10.268, 0.0], [0.0, 0.0, 28.0]], "adsorbate": ["Si -1.52 -0.87 3.45", "H -1.49 -0.89 4.92", "Cl 0.22 -0.04 2.76", "Cl -3.09 0.24 2.79", "Cl -1.72 -2.79 2.76"], "nearest_atoms_of_the_slab": ["Mo 0.00 0.00 0.00", "Mo -1.83 -2.59 0.00", "Mo -2.76 0.00 -0.02", "Mo -3.65 2.58 -0.07", "Mo -5.48 -0.01 -0.07", "Mo 2.73 -0.01 -0.07", "Mo -0.92 -5.16 -0.07", "Mo 0.92 -2.60 -0.09", "Mo -0.92 2.58 -0.07", "Mo -4.57 -2.59 -0.07"]}}, "as_the_other_functionals_relaxed_it": {"rev-vdW-DF2": {"lattice_longer_by_percent": 0.1, "bond_from_its_Cl_to_Mo_ang": 2.75}, "vdW-DF2": {"lattice_longer_by_percent": 2.7, "binding": "No atom of it is within bonding distance of the surface, and it has no ordinary hydrogen bond.", "distance_from_its_Cl_to_Mo_ang": 3.69}}, "orbital_levels_from_the_vacuum_eV": {"about": "An empty level within 1.2 eV of the vacuum is left out.", "r²SCAN+rVV10": {"free_adsorbate": {"highest_filled": -8.33}}}, "runs_below": "They are those on the slab with its adsorbate, and any that ran out of memory. The references' had like inputs, and are left out with their warnings. The first steps were stopped after six on purpose, which the DFT code can call a failure.", "run_times": ["relaxations with a learned potential, and not DFT (69 atoms): 18 s on one shared H100.", "search for poses with the learned potential PET-MAD-S 1.6.0 and D3 (69 atoms): 580 s on 16 vCPUs (AMD EPYC).", "r²SCAN+rVV10 first steps from several poses in the DFT code, 4 runs (69 atoms): 1,067 to 2,140 s each on 8 vCPUs (AMD EPYC).", "r²SCAN+rVV10 relaxation, 4 runs (69 atoms): 648 to 1,726 s each on 8 vCPUs (AMD EPYC, Intel Xeon).", "r²SCAN+rVV10 forces at displaced structures, for vibrations, in the DFT code (69 atoms): 8,176 s on 8 vCPUs (AMD EPYC).", "run in the DFT code that needed more memory, 2 runs: 310 to 649 s each on 8 vCPUs (AMD EPYC, Intel Xeon).", "r²SCAN+rVV10 single point (69 atoms): 336 s on 16 vCPUs (AMD EPYC).", "r²SCAN+rVV10 single point (69 atoms): 482 s on 8 vCPUs (Intel Xeon).", "rev-vdW-DF2 relaxation, 2 runs (69 atoms): 242 to 295 s each on 8 vCPUs (AMD EPYC).", "rev-vdW-DF2 single point, 2 runs (69 atoms): 99 to 136 s each on 8 vCPUs (AMD EPYC).", "vdW-DF2 relaxation, 2 runs (69 atoms): 386 to 1,560 s each on 8 vCPUs (AMD EPYC).", "vdW-DF2 single point, 2 runs (69 atoms): 63 to 83 s each on 16 vCPUs (AMD EPYC)."]}